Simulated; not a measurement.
{"formula": "BaCu2SnTe4", "space_group": "I222", "property": "relaxed structure and formation energy", "method": {"name": "r²SCAN+rVV10", "program": "dft"}, "notes": ["A learned potential took the relaxation's first steps, and DFT finished it. No distortion of lower symmetry was looked for, except any that an order of spins or orbitals brings, so the crystal may be unstable against one.", "The values with spin–orbit coupling rest on a further run, with no atom moved. All the others leave it out.", "The hull is built from a list of measured and predicted phases of these elements, in the same method. Most of those were relaxed by a learned potential and then loosely by DFT, which in a few left the potential's cell as it was.", "In our tests the cohesive energies of 22 transition metals missed by 0.4 eV per atom on average, and a compound carries its elements' errors in proportion.", "The formation energy is relative to bcc Ba, fcc Cu, grey Sn and trigonal Te.", "Our list of phases has no other structure of this formula, so none was compared.", "Its two gaps alone don't show whether spin–orbit coupling has inverted the bands.", "r²SCAN+rVV10 puts Cu's and Ag's filled d levels too high, so such a compound's gap is typically 0.6 to 1.1 eV too narrow, and can close."], "caution": "Some of these results are doubtful; see the notes after them.", "structure": {"cell": {"a": 7.149, "b": 8.309, "c": 8.741}, "sites": [["Ba", "2a", 0, 0, 0], ["Cu", "4j", 0, 0.5, 0.1454], ["Sn", "2c", 0, 0, 0.5], ["Te", "8k", 0.2335, 0.1864, 0.3191]], "relaxed_in": "r²SCAN+rVV10", "before_relaxation": {"source": "a calculated one from the Alexandria database", "space_group": "I222", "cell": {"a": 7.202, "b": 8.469, "c": 8.945}, "sites": [["Ba", "2a", 0, 0, 0], ["Cu", "4j", 0, 0.5, 0.1458], ["Sn", "2c", 0, 0, 0.5], ["Te", "8k", 0.2335, 0.1844, 0.319]]}}, "values": {"formation_energy_eV_per_atom": -0.562, "energy_above_hull_meV_per_atom": 92, "cohesive_energy_eV_per_atom": 3.56, "band_gap_eV": 0.0, "states_at_fermi_level_per_eV_per_atom": 0.012, "unenhanced_sommerfeld_coefficient_mJ_per_K2_per_mol_of_atoms": 0.03, "density_g_per_cm3": 5.71, "volume_Å3_per_atom": 32.45, "magnetic_order": "none", "formation_energy_with_spin_orbit_eV_per_atom": -0.556, "band_gap_with_spin_orbit_eV": 0.06, "dimensions_of_bonding": 3, "is_polar": false, "nearest_neighbours_Å": {"Cu–Te": 2.47, "Sn–Te": 2.77, "Ba–Te": 3.59}, "neighbours": {"Ba": "8 Te (4 at 3.59 and 4 at 3.60 Å)", "Cu": "4 Te (2 at 2.47 and 2 at 3.45 Å) and 1 Cu at 2.54 Å [CuTe₄, all to one side, with angles of 81, 93, 128 and 166°; 2 more Te at 3.76 Å]", "Sn": "4 Te at 2.77 Å [SnTe₄ tetrahedron, angles 106 to 112°]", "Te": "2 Cu at 2.47 and 3.45 Å, 1 Sn at 2.77 Å and 2 Ba at 3.59 and 3.60 Å"}, "shortest_distances_of_other_pairs_Å": {"Cu–Sn": 3.79}, "lowest_mixture_of_other_formulas": [{"formula": "Cu5Sn2Te7", "space_group": "C2", "share_of_atoms": 0.7, "formation_energy_eV_per_atom": -0.16, "structure_is_from": "the Materials Project"}, {"formula": "BaTe", "space_group": "Fm-3m", "share_of_atoms": 0.25, "formation_energy_eV_per_atom": -2.114, "structure_is_from": "the Materials Project"}, {"formula": "SnTe", "space_group": "Fm-3m", "share_of_atoms": 0.05, "formation_energy_eV_per_atom": -0.283, "structure_is_from": "the Materials Project"}], "energy_above_that_mixture_meV_per_atom": 92}, "notes_on_the_results": {"notes": ["The states at the Fermi level are averaged over about 0.1 eV. The mesh of k-points doesn't resolve so few, so they and the Sommerfeld coefficient are only rough.", "Through its 8 Te, Ba shares edges with 8 Cu and 2 Sn, and corners with 8 Ba and 4 Sn. Through its 4 Te, Cu shares edges with 4 Ba, and corners with 4 Cu (Cu–Te–Cu 154°) and 4 Sn. Through its 4 Te, Sn shares edges with 2 Ba, and corners with 4 Ba and 8 Cu.", "No lower state came from starting with parallel spins.", "Any gap is under 0.05 eV, as the valence and conduction bands touch or nearly do."], "on_the_method": {"known_error": "On compounds with a large volume per atom in our tests, it missed measured formation enthalpies by 0.06 eV per atom and volumes by 1.7% on average. Its competing phases and elements may have used any of our builds. Put on one zero, their energies agreed within 0.13 meV per atom in nine of ten, but about one magnetic run in fifty ended in another state."}}, "run_times": {"relaxation_and_ground_state": ["The learned potential PET-MAD, first guess at the structure, which DFT may not use (8 atoms): 11 s on 4 vCPUs (AMD EPYC).", "r²SCAN+rVV10 single point, 4 runs (8 atoms): from 9 s (5×5×5 k-mesh, light settings) to 15 s (5×5×5 k-mesh, spin-polarised, light settings) on 4 vCPUs (AMD EPYC), summing to 50 s.", "r²SCAN+rVV10 single point (8 atoms, 7×7×7 k-mesh): 12 s on 16 vCPUs (AMD EPYC).", "r²SCAN+rVV10 relaxation (8 atoms, 4×4×4 k-mesh, 6 steps): 18 s on 4 vCPUs (AMD EPYC).", "r²SCAN+rVV10 relaxation (8 atoms, 144 k-points, 4 steps): 12 s on 16 vCPUs (AMD EPYC).", "r²SCAN+rVV10 single point with band energies, 2 runs (8 atoms, 96 k-points): 15 s (bands at 109 k-points) and 47 s (bands at 478 k-points) on 16 vCPUs (AMD EPYC).", "r²SCAN+rVV10 single point with band energies, 2 runs (8 atoms, 96 k-points): 20 s (bands at 12 k-points) and 21 s (bands at 45 k-points) on 4 vCPUs (AMD EPYC).", "r²SCAN+rVV10 single point with density of states (8 atoms, 4×4×4 k-mesh, 8×8×8 k-mesh for the density of states): 18 s on 16 vCPUs (AMD EPYC).", "r²SCAN+rVV10+SOC single point with density of states (8 atoms, 4×4×4 k-mesh, 8×8×8 k-mesh for the density of states): 1.8 min on 16 vCPUs (AMD EPYC).", "r²SCAN+rVV10+SOC single point with band energies, 2 runs (8 atoms, 4×4×4 k-mesh): 12 s (bands at 12 k-points) and 30 s (with a search for the band edges over many further k-points) on 16 vCPUs (AMD EPYC).", "Together these used 75 vCPU-minutes."]}}